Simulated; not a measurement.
{"formula": "Th7Fe3", "space_group": "P6_3mc", "property": "magnetic moments under pressure", "method": {"name": "r²SCAN, from cells of slightly less and more volume with the shape and atoms relaxed, at 0 K", "program": "dft", "known_error": "In our tests of r²SCAN on three strongly magnetic metals, the net moment's fall with pressure was within 12% of the measured one in two of them, but three times too small in YFe₂, and in 29 crystals whose d ln m/d ln V was 1 or more, another meta-GGA found no magnetic order in half, and typically differed by a factor of two in the rest."}, "notes": ["The values leave out spin–orbit coupling.", "The remaining notes are on the crystal's structure and ground state.", "r²SCAN puts the magnetic metals Cr, Fe and Co too low in energy beside many of their compounds, so one that has been made can seem unstable, most of all where that element is among its competing phases.", "r²SCAN can give a metal moments that are too large, or that the real one lacks, and can choose the wrong order."], "structure": {"cell": {"a": 9.642, "c": 6.283}, "sites": [["Th", "2b", "1/3", "2/3", 0], ["Th", "6c", 0.1241, 0.8759, 0.2275], ["Th", "6c", 0.4581, 0.5419, 0.5262], ["Fe", "6c", 0.1828, 0.8172, 0.765]], "relaxed_in": "r²SCAN", "starting_structure": "a calculated one from the Materials Project"}, "values": {"log_moment_slope_with_log_volume": 9.39, "hydrostatic_bulk_modulus_GPa": 59.4}, "ground_state": {"method": "r²SCAN", "program": "dft", "energy_above_hull_meV_per_atom": 73, "magnetic_order": "antiferromagnetic"}, "notes_on_the_results": {"notes": ["With 2% less and more volume (steps of 0.02 in ln V), and the shape and atoms relaxed, in the same magnetic order, the pressure changes by +1.23 and −1.14 GPa, which is a bulk modulus of 59.4 GPa. Each 1% of volume changes a by 0.35% and c by 0.29%.", "The integral of the spin density's size, which is 0.51 μB per atom, changes by −20.21% when squeezed and by +17.35% when stretched, so d ln m/d ln V is 9.39."]}, "run_times": {"this_property": ["r²SCAN relaxation in a fixed cell, 5 runs (20 atoms, 200 k-points, spin-polarised): from 2.3 min (2 steps) to 9.7 min (4 steps) on 16 vCPUs, summing to 30 min."]}}